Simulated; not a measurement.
{"formula": "Ca2Pt3Al", "space_group": "R-3m", "property": "plasma frequency and Fermi velocity", "method": {"name": "r²SCAN", "program": "The DFT code and BoltzTraP2 26.3.1", "known_error": "In our tests on 28 metals, its plasma frequencies missed the measured ones by 13% in the median and were mostly too high, most of all in the magnets Fe and FeSn, at 1.7 and 2.6 times the measured."}, "notes": ["BoltzTraP2 interpolated the bands from 231 irreducible k-points. The sums over the Fermi surface are at 300 K, without spin–orbit coupling. The plasma frequency is Drude's, unscreened. All electrons are taken to have one mean free path λ, which isn't calculated. Correlations that make electrons heavier are left out."], "values": {"plasma_frequency_eV": 4.04, "rms_fermi_velocity_1e5_m_per_s": 5.52, "resistivity_times_mean_free_path_1e-16_ohm_m2": 17.7, "lowest_plasma_frequency_eV": 4.0, "highest_plasma_frequency_eV": 4.1, "resistivity_times_mean_free_path_along_best_axis_1e-16_ohm_m2": 16.6, "resistivity_times_mean_free_path_along_worst_axis_1e-16_ohm_m2": 18.3}, "structure": {"cell": {"a": 5.611, "c": 12.193}, "sites": [["Ca", "6c", 0, 0, 0.3748], ["Pt", "9d", 0.5, 0, 0.5], ["Al", "3a", 0, 0, 0]], "relaxed_in": "r²SCAN", "starting_structure": "a calculated one from the Alexandria database"}, "ground_state": {"method": "r²SCAN", "program": "dft", "energy_above_hull_meV_per_atom": 0, "magnetic_order": "none"}, "notes_on_the_results": {"notes": ["The plasma frequency is 4.00 eV in the ab plane and 4.10 along c, with a root mean square of 4.04. On their own k-mesh, these sums have 0.38 states per eV and atom at the Fermi level.", "The resistivity times λ is 18.3 × 10⁻¹⁶ Ω m² in the ab plane and 16.6 along c, with a harmonic mean of 17.7."]}, "run_times": {"this_property": ["r²SCAN single point with band energies, 2 runs (6 atoms, 500 k-points): 14 s (bands at 77 k-points) and 27 s (bands at 231 k-points) on 4 vCPUs (AMD EPYC).", "r²SCAN single point with band energies (6 atoms, 500 k-points, bands at 320 k-points): 10 s on 16 vCPUs (AMD EPYC).", "BoltzTraP2, band interpolation and Boltzmann transport, 2 runs (6 atoms, 5 bands): 6 s (77 irreducible k-points) and 6 s (231 irreducible k-points) on 4 vCPUs (AMD EPYC).", "Together these used 6.2 vCPU-minutes."]}}